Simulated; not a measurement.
{"material": "amorphous In₀.₅Mg₀.₅O₀.₇₆N₀.₃₃ on GaN", "family": "amorphous insulators on GaN and silicon carbide", "design": {"channel": "GaN", "host": "Mg", "guest": "In", "share": 0.5, "nitrogen": 0.3}, "what": "one cell of amorphous In₀.₅Mg₀.₅O₀.₇₆N₀.₃₃", "formula": "In31Mg31N21O46", "method": "Quenched from the melt with the learned potential PET-MAD, which also gave the vibrations, and relaxed with its cell in r²SCAN (our DFT code). The gap with vibrations is from one snapshot, so its difference from the gap at rest is noisy. A gap is at Γ. It passes over one filled level for every 20 anions, and up to as many empty ones that are spread over fewer than ten atoms. The optical permittivity is from r²SCAN in VASP.", "check_against_measurements": {"summary": "Barriers for holes were compared with 18 photoemission values from three groups, mostly of simple oxides on GaN. A change of insulator within one group's values was 0.63 eV off, against 1.03 eV for predicting no change, but among the metal oxides alone it was hardly better than predicting no change. Barriers for electrons failed the same check (1.6 eV off, no better than no change), and oxynitrides, the interface's own dipole and the other properties are unchecked.", "properties": {"barrier for holes": {"bar": "missed, with an error in a change of 0.63 eV, where 0.5 was allowed and predicting no change gives 1.03", "least_change_taken_as_resolved": "0.65 eV"}}, "failed": {"barrier for electrons": "an error in a change of 1.63 eV, against a bar of 0.50 and 1.60 for predicting no change"}}, "known_limit": "Against 12 measured cases on GaN and SiC, ten of this method's conduction edges were within about 0.8 eV, as often high as low. MgO's was about 3 eV too low, and that of an oxide of Al and Ti 1.5 eV too high. So a change in the barrier for electrons between insulators was no better than predicting none.", "caveats": ["By our own rule, a cell is partly crystallised if its cations' strongest Bragg peak is over half a perfect crystal's. Glassy ones have 0.15 to 0.4 of it, and some lie between.", "The hybrid's gaps of these glasses can miss those of real films by about 2 eV either way. Silica's is 9.9 eV against a measured 8.9 (Afanas'ev and Stesmans, 2000), and MgO's barriers on GaN are 2.3 eV for holes and 0.1 for electrons, against a measured 1.2 and 2.8 (Supardan and colleagues, 2019)."], "quench_ps": 14.1, "partly_crystallised": false, "density_g_cm3": 5.048, "optical_permittivity_zz": 4.974, "gap_ev": {"r2scan": 1.131, "hse06": 1.88, "dielectric_dependent_pbe0": 2.218, "dielectric_dependent_pbe0_with_vibrations": 2.138}, "cations": {"In": {"anions_around": 4.484, "median_bond_angstrom": 2.158}, "Mg": {"anions_around": 4.355, "median_bond_angstrom": 2.039}}, "largest_force_left_ev_angstrom": 0.023, "structure_from_learned_potential": {"lattice_angstrom": [[12.082, 0.0, 0.0], [0.0, 12.082, 0.0], [0.0, 0.0, 12.082]], "sites_fractional": [["O", 0.4675, 0.2566, 0.1752], ["O", 0.9538, 0.6571, 0.2485], ["In", 0.3078, 0.7261, 0.4655], ["N", 0.4182, 0.103, 0.3824], ["O", 0.859, 0.5265, 0.8513], ["In", 0.5756, 0.0528, 0.331], ["O", 0.6613, 0.0969, 0.9827], ["Mg", 0.3314, 0.2603, 0.8444], ["O", 0.1126, 0.4484, 0.2905], ["In", 0.1621, 0.852, 0.7139], ["O", 0.998, 0.815, 0.4025], ["In", 0.1613, 0.1909, 0.3902], ["O", 0.39, 0.1146, 0.9161], ["In", 0.5086, 0.4927, 0.5269], ["O", 0.6649, 0.82, 0.5822], ["In", 0.2442, 0.7292, 0.9871], ["O", 0.8026, 0.8432, 0.1668], ["Mg", 0.2521, 0.3526, 0.6468], ["In", 0.9118, 0.4111, 0.9936], ["O", 0.8646, 0.0315, 0.5041], ["In", 0.0099, 0.8755, 0.9797], ["In", 0.0166, 0.6462, 0.8519], ["In", 0.2201, 0.5025, 0.1638], ["In", 0.2431, 0.4597, 0.4205], ["O", 0.0372, 0.1399, 0.7432], ["N", 0.7006, 0.1721, 0.2745], ["In", 0.6038, 0.7553, 0.4033], ["N", 0.6734, 0.2515, 0.767], ["N", 0.4981, 0.0029, 0.166], ["Mg", 0.9927, 0.6315, 0.0955], ["In", 0.4283, 0.1975, 0.5278], ["N", 0.638, 0.4831, 0.2804], ["O", 0.9564, 0.5856, 0.5249], ["N", 0.6864, 0.5063, 0.6005], ["O", 0.6646, 0.312, 0.0166], ["N", 0.338, 0.1985, 0.6749], ["Mg", 0.7464, 0.9659, 0.941], ["O", 0.4365, 0.3719, 0.8977], ["Mg", 0.5922, 0.3524, 0.8701], ["In", 0.8544, 0.1454, 0.362], ["Mg", 0.862, 0.7853, 0.3086], ["Mg", 0.9949, 0.7525, 0.5549], ["O", 0.9015, 0.3605, 0.6608], ["Mg", 0.4884, 0.5769, 0.2534], ["Mg", 0.412, 0.3579, 0.0626], ["Mg", 0.9915, 0.1235, 0.9167], ["In", 0.6766, 0.3305, 0.3542], ["N", 0.1211, 0.0816, 0.015], ["O", 0.5224, 0.3327, 0.4519], ["O", 0.9161, 0.7268, 0.9766], ["N", 0.811, 0.5297, 0.0869], ["O", 0.4809, 0.5126, 0.0873], ["N", 0.6694, 0.9073, 0.3521], ["Mg", 0.0181, 0.5659, 0.3654], ["In", 0.6501, 0.4552, 0.1069], ["Mg", 0.8004, 0.5676, 0.2526], ["O", 0.6184, 0.8749, 0.9899], ["Mg", 0.02, 0.3073, 0.7643], ["O", 0.2447, 0.9919, 0.7668], ["O", 0.9134, 0.2657, 0.8946], ["Mg", 0.6194, 0.1872, 0.1183], ["N", 0.3607, 0.8618, 0.0015], ["Mg", 0.5144, 0.0136, 0.9908], ["N", 0.1188, 0.7928, 0.8743], ["Mg", 0.533, 0.8128, 0.868], ["In", 0.6198, 0.5994, 0.7324], ["Mg", 0.3931, 0.0579, 0.7604], ["N", 0.1616, 0.0534, 0.4976], ["Mg", 0.7924, 0.5558, 0.4689], ["Mg", 0.8951, 0.9678, 0.1582], ["N", 0.2745, 0.8397, 0.3202], ["In", 0.955, 0.3512, 0.4976], ["O", 0.2155, 0.1413, 0.2256], ["O", 0.5906, 0.0496, 0.5678], ["N", 0.7875, 0.9852, 0.7683], ["O", 0.6904, 0.7312, 0.8296], ["N", 0.3421, 0.4915, 0.5895], ["N", 0.2477, 0.3762, 0.0465], ["O", 0.1681, 0.621, 0.4183], ["Mg", 0.0161, 0.971, 0.446], ["O", 0.5189, 0.9555, 0.7742], ["In", 0.2588, 0.9999, 0.9501], ["In", 0.3882, 0.8553, 0.1825], ["In", 0.7656, 0.633, 0.9522], ["In", 0.7806, 0.8204, 0.7139], ["O", 0.3572, 0.4798, 0.2838], ["N", 0.2001, 0.7141, 0.6188], ["O", 0.2772, 0.5841, 0.8846], ["O", 0.1842, 0.3292, 0.799], ["In", 0.9216, 0.0392, 0.6694], ["Mg", 0.981, 0.3621, 0.2598], ["O", 0.3958, 0.8634, 0.5364], ["In", 0.3236, 0.6251, 0.7093], ["O", 0.1233, 0.4007, 0.5482], ["O", 0.7802, 0.284, 0.4853], ["In", 0.6441, 0.0892, 0.7293], ["O", 0.0485, 0.5216, 0.9815], ["O", 0.0194, 0.9026, 0.6239], ["O", 0.8962, 0.0054, 0.9942], ["In", 0.4504, 0.5494, 0.92], ["Mg", 0.1046, 0.0294, 0.1843], ["O", 0.9098, 0.7112, 0.6991], ["In", 0.3061, 0.9756, 0.4346], ["O", 0.968, 0.0315, 0.2848], ["N", 0.169, 0.6646, 0.1307], ["Mg", 0.3807, 0.123, 0.215], ["O", 0.297, 0.2949, 0.4195], ["Mg", 0.7372, 0.3312, 0.6356], ["Mg", 0.717, 0.9614, 0.5033], ["Mg", 0.4229, 0.3307, 0.3152], ["In", 0.1492, 0.2433, 0.0846], ["Mg", 0.1838, 0.1066, 0.6615], ["Mg", 0.1172, 0.5615, 0.5902], ["Mg", 0.5251, 0.9023, 0.6169], ["In", 0.8902, 0.5325, 0.6854], ["N", 0.9982, 0.2441, 0.3743], ["O", 0.4753, 0.6407, 0.431], ["In", 0.6354, 0.8689, 0.1672], ["In", 0.1176, 0.7675, 0.2684], ["O", 0.7571, 0.6767, 0.3732], ["O", 0.6257, 0.5146, 0.8904], ["O", 0.9881, 0.3066, 0.113], ["Mg", 0.1785, 0.4532, 0.9057], ["O", 0.0651, 0.5257, 0.7406], ["N", 0.4706, 0.6732, 0.7884], ["O", 0.5225, 0.74, 0.2227], ["O", 0.0484, 0.8825, 0.1471], ["O", 0.882, 0.4607, 0.3573], ["Mg", 0.7544, 0.2159, 0.9142]]}, "structure_after_r2scan": {"lattice_angstrom": [[11.787, 0.136, 0.022], [0.136, 12.402, 0.304], [0.022, 0.304, 12.031]], "sites_fractional": [["O", 0.4727, 0.262, 0.1754], ["O", 0.9427, 0.658, 0.2505], ["In", 0.3066, 0.7225, 0.4559], ["N", 0.4215, 0.0985, 0.3919], ["O", 0.8636, 0.5159, 0.8535], ["In", 0.5868, 0.0499, 0.3523], ["O", 0.6721, 0.0993, 0.0036], ["Mg", 0.3328, 0.259, 0.844], ["O", 0.1024, 0.457, 0.2866], ["In", 0.1645, 0.8555, 0.7111], ["O", 0.9872, 0.8138, 0.4016], ["In", 0.1623, 0.1834, 0.3861], ["O", 0.3935, 0.1132, 0.9116], ["In", 0.5005, 0.4918, 0.5326], ["O", 0.6823, 0.8052, 0.5986], ["In", 0.2463, 0.7298, 0.9886], ["O", 0.807, 0.8527, 0.1597], ["Mg", 0.2424, 0.3596, 0.6535], ["In", 0.9131, 0.4045, 0.9951], ["O", 0.8714, 0.0278, 0.4988], ["In", 0.0008, 0.8599, 0.985], ["In", 0.0268, 0.6479, 0.8556], ["In", 0.212, 0.5025, 0.1529], ["In", 0.2362, 0.457, 0.4119], ["O", 0.0366, 0.1373, 0.739], ["N", 0.7018, 0.1758, 0.2865], ["In", 0.5824, 0.7599, 0.3985], ["N", 0.6673, 0.2431, 0.7677], ["N", 0.4941, 0.0051, 0.1726], ["Mg", 0.9814, 0.62, 0.0995], ["In", 0.4105, 0.2072, 0.5187], ["N", 0.6234, 0.4694, 0.2792], ["O", 0.9509, 0.5941, 0.5284], ["N", 0.6724, 0.5089, 0.6023], ["O", 0.6655, 0.314, 0.0125], ["N", 0.3301, 0.2048, 0.6732], ["Mg", 0.7486, 0.9715, 0.9458], ["O", 0.4325, 0.3757, 0.8902], ["Mg", 0.5928, 0.357, 0.8621], ["In", 0.8633, 0.1429, 0.3589], ["Mg", 0.8456, 0.7813, 0.3081], ["Mg", 0.9978, 0.7518, 0.5586], ["O", 0.9033, 0.3663, 0.6687], ["Mg", 0.485, 0.5827, 0.2503], ["Mg", 0.413, 0.3608, 0.0562], ["Mg", 0.9956, 0.1151, 0.9164], ["In", 0.6778, 0.3278, 0.3687], ["N", 0.1297, 0.0889, 0.0163], ["O", 0.5148, 0.338, 0.4571], ["O", 0.9112, 0.7169, 0.9752], ["N", 0.8104, 0.5215, 0.0914], ["O", 0.4797, 0.5133, 0.0797], ["N", 0.6765, 0.8983, 0.3519], ["Mg", 0.009, 0.5657, 0.3695], ["In", 0.6481, 0.4451, 0.1093], ["Mg", 0.7846, 0.5619, 0.2575], ["O", 0.6138, 0.8892, 0.9876], ["Mg", 0.0158, 0.2942, 0.7712], ["O", 0.2482, 0.9902, 0.7629], ["O", 0.9154, 0.2586, 0.9021], ["Mg", 0.6274, 0.1926, 0.128], ["N", 0.361, 0.859, 0.9983], ["Mg", 0.5197, 0.0287, 0.9988], ["N", 0.1182, 0.7956, 0.8733], ["Mg", 0.5217, 0.8241, 0.8742], ["In", 0.62, 0.6227, 0.7198], ["Mg", 0.3956, 0.0633, 0.7572], ["N", 0.1666, 0.0457, 0.4999], ["Mg", 0.7851, 0.5643, 0.4791], ["Mg", 0.904, 0.9715, 0.1595], ["N", 0.2649, 0.8443, 0.3171], ["In", 0.9494, 0.3469, 0.5028], ["O", 0.2201, 0.1387, 0.2265], ["O", 0.615, 0.0302, 0.5544], ["N", 0.7919, 0.9872, 0.7723], ["O", 0.6868, 0.7317, 0.8378], ["N", 0.3294, 0.4971, 0.5937], ["N", 0.2458, 0.3756, 0.0486], ["O", 0.1639, 0.6196, 0.416], ["Mg", 0.022, 0.9626, 0.4431], ["O", 0.5199, 0.9586, 0.7609], ["In", 0.2597, 0.999, 0.9473], ["In", 0.3837, 0.8629, 0.1792], ["In", 0.7626, 0.6189, 0.948], ["In", 0.7931, 0.8234, 0.7348], ["O", 0.3506, 0.4891, 0.2772], ["N", 0.1985, 0.726, 0.608], ["O", 0.2742, 0.5876, 0.8872], ["O", 0.1775, 0.3274, 0.8057], ["In", 0.9243, 0.0388, 0.6642], ["Mg", 0.9767, 0.3655, 0.2639], ["O", 0.4315, 0.8441, 0.5056], ["In", 0.3173, 0.6305, 0.7093], ["O", 0.1171, 0.4068, 0.5449], ["O", 0.7772, 0.2831, 0.5039], ["In", 0.6494, 0.0898, 0.7103], ["O", 0.0496, 0.518, 0.9862], ["O", 0.0133, 0.8979, 0.6241], ["O", 0.9035, 0.0013, 0.9917], ["In", 0.453, 0.5528, 0.9113], ["Mg", 0.1199, 0.0237, 0.1823], ["O", 0.9165, 0.7066, 0.7108], ["In", 0.3139, 0.9676, 0.4332], ["O", 0.9809, 0.0352, 0.2819], ["N", 0.16, 0.6648, 0.1287], ["Mg", 0.3886, 0.1305, 0.2243], ["O", 0.2944, 0.2964, 0.4004], ["Mg", 0.7337, 0.3408, 0.646], ["Mg", 0.7387, 0.9336, 0.5018], ["Mg", 0.4348, 0.3509, 0.3049], ["In", 0.1508, 0.2419, 0.0838], ["Mg", 0.1851, 0.1067, 0.6574], ["Mg", 0.1308, 0.5654, 0.5824], ["Mg", 0.5377, 0.8943, 0.6148], ["In", 0.9096, 0.5319, 0.691], ["N", 0.9981, 0.2461, 0.3812], ["O", 0.4661, 0.6328, 0.4217], ["In", 0.6351, 0.8793, 0.1673], ["In", 0.1094, 0.7618, 0.2664], ["O", 0.737, 0.6702, 0.3677], ["O", 0.6264, 0.5145, 0.8732], ["O", 0.9859, 0.3044, 0.1221], ["Mg", 0.1796, 0.4533, 0.902], ["O", 0.0865, 0.5372, 0.7413], ["N", 0.4651, 0.6874, 0.7827], ["O", 0.5202, 0.7456, 0.2204], ["O", 0.0551, 0.8856, 0.1445], ["O", 0.8741, 0.462, 0.3695], ["Mg", 0.7532, 0.2124, 0.9164]]}, "run_times": ["r²SCAN and HSE06 on the channel's crystal in our DFT code (4 atoms): 11 s on 16 vCPUs (Intel Xeon).", "melt, quench and vibrations of the glass with PET-MAD, 6 runs (129 atoms): 2,759 to 9,481 s each on 4 vCPUs (AMD EPYC).", "r²SCAN relaxation of the glass in our DFT code, with no result, 2 runs: 145 to 755 s each on 16 vCPUs (AMD EPYC).", "r²SCAN relaxation of the glass in our DFT code, 4 runs (129 atoms): 203 to 633 s each on 16 vCPUs (AMD EPYC, Intel Xeon).", "levels of the glass in our DFT code, once with HSE06 and twice with dielectric-dependent PBE0, 4 runs (129 atoms): 451 to 927 s each on 16 vCPUs (AMD EPYC, Intel Xeon).", "melt and quench of the insulator on the channel with PET-MAD, 10 runs (314 atoms): 1,053 to 3,065 s each on 16 vCPUs (AMD EPYC, Intel Xeon).", "r²SCAN relaxation of the stack in our DFT code, 10 runs (404 atoms): 424 to 1,128 s each on 16 vCPUs (AMD EPYC, Intel Xeon)."]}